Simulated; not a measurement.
{"formula": "Mg4Ta2O9", "space_group": "P-3c1", "property": "a calculation that gave no result", "of": "the optical frequencies, with the atoms that move in each", "method": {"name": "lattice dynamics at Γ, starting from the crystal as relaxed in optB88-vdW", "program": "VASP 6.6.1", "in_general": "The harmonic frequencies at the zone centre of the primitive cell are calculated in the ground state's own method and magnetic order, for a metal or an insulator. They leave out the longitudinal shift, anharmonicity and the rest of the zone, so they can't show that a crystal is stable. Against 15 or more crystals' measurements, r²SCAN's and HSE06's highest frequency was typically 2 or 3% off, more if soft. Our DFT code gives the force constants, or VASP the forces on displaced atoms, from which our own scripts take them. The scripts impose the crystal's symmetry and the acoustic sum rule, and find the modes."}, "notes": ["Its times may leave out other runs that it had begun."], "structure": {"cell": {"a": 5.184, "c": 14.11}, "sites": [["Mg", "4d", "1/3", "2/3", 0.0165], ["Mg", "4d", "1/3", "2/3", 0.309], ["Ta", "4c", 0, 0, 0.1426], ["O", "6f", 0.2892, 0, 0.25], ["O", "12g", 0.0283, 0.347, 0.9155]], "relaxed_in": "optB88-vdW", "starting_structure": "a measured one from the Crystallography Open Database"}, "notes_on_the_results": {"notes": ["VASP's energy converged, but its forces still moved by over 0.0005 eV/Å between restarts, which our script counted as an unconverged SCF. That test of ours is probably too strict here."]}, "run_times": {"this_calculation": ["VASP, optB88-vdW forces in one displaced cell for Γ phonons (30 atoms, 36 k-points): 16 min on 16 vCPUs (AMD EPYC).", "VASP, optB88-vdW forces in one displaced cell for Γ phonons, with its SCF unconverged (30 atoms, 36 k-points): 21 min on 16 vCPUs (Intel Xeon).", "Together these used 9.9 vCPU-hours."]}}